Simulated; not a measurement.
{"formula": "SmBiW2O9", "space_group": "Pnma", "property": "relaxed structure and ground state", "method": {"name": "PBE0", "program": "our DFT code", "in_general": "The crystal is relaxed with density functional theory in our DFT code, a plane-wave PAW code, using PBE0, a hybrid functional with a quarter of exact exchange, with spin. DFT starts from a learned potential's guess (PET-MAD or PET-OMat) where that lies near the starting structure, and from the starting structure too where the guess goes far. A few collinear magnetic orders are tried wherever a moment survives, and the relaxation keeps the starting symmetry unless such an order lowers it. All this is at 0 K, for perfectly ordered crystals, without zero-point energy, spin–orbit coupling, a Hubbard U or long-range dispersion forces. Here r²SCAN relaxes each crystal first and searches its magnetic orders. PBE0 then relaxes it again on a coarser k-mesh, and its energy is corrected to the usual mesh by the change that r²SCAN shows between the two. In HSE06, where we tested it, that leaves an error of about 2 meV per atom in an insulator, and up to 20 in a metal. Where both functionals give a crystal no moments and a gap of over 0.15 eV, and r²SCAN shows that the coarser mesh displaces its structure, that is corrected in the same way.", "caveats": ["Sm's empty 4f level may really lie below the conduction band, and narrow the gap.", "Holding 4f in the core can leave false steps in formation energy against La and Lu, which keep it in the valence. We haven't measured them in PBE0. A frozen 4f shell overstates the lanthanides' contraction. In our r²SCAN tests against measured cells, insulators' volumes were typically 2% too large with Pr or Nd and 1 to 2% too small with Dy to Tm, against 0.5% too large with Y, La or Lu.", "Spin–orbit coupling, which is left out, may narrow this gap. In our tests on 266 insulators with bismuth, pooled over methods from PBE and r²SCAN to hybrids and G₀W₀, it took 0.45 eV off the gap in the median, and up to 1.7.", "Our PAW files hold the 4f electrons of Sm in the core, as those of a trivalent ion, so its 4f moments and levels are left out unless a method treats that shell by name."]}, "notes": ["Sm is calculated as trivalent, with its 4f electrons held in the core, so their moment and levels are left out. Its PAW file is pslibrary's, regenerated by Quantum ESPRESSO 7.5's atomic code with an added f projector that was set by agreement with VASP."], "values": {"volume_Å3_per_atom": 14.19, "density_g_per_cm3": 7.84, "band_gap_eV": 5.12, "least_direct_gap_eV": 5.22, "magnetic_order_without_4f_moments": "none"}, "structure": {"cell": {"a": 32.526, "b": 5.673, "c": 3.999}, "sites": [["Sm", "4c", 0.167, 0.25, 0.2289], ["Bi", "4c", 0.0266, 0.25, 0.8071], ["W", "4c", 0.2936, 0.25, 0.2935], ["W", "4c", 0.4217, 0.25, 0.7909], ["O", "4c", 0.2402, 0.25, 0.2213], ["O", "4c", 0.2975, 0.25, 0.736], ["O", "4c", 0.4275, 0.25, 0.2333], ["O", "8d", 0.0286, 0.5241, 0.2282], ["O", "8d", 0.1115, 0.5057, 0.2295], ["O", "8d", 0.1794, 0.0232, 0.7246]], "relaxed_in": "PBE0", "starting_structure": "a measured one from the Crystallography Open Database", "before_relaxation": {"space_group": "Pnma", "cell": {"a": 32.38, "b": 5.664, "c": 3.996}, "sites": [["Sm", "4c", 0.1665, 0.25, 0.236], ["Bi", "4c", 0.0275, 0.25, 0.7956], ["W", "4c", 0.294, 0.25, 0.3001], ["W", "4c", 0.4223, 0.25, 0.7982], ["O", "4c", 0.241, 0.25, 0.225], ["O", "4c", 0.2981, 0.25, 0.74], ["O", "4c", 0.4281, 0.25, 0.238], ["O", "8d", 0.028, 0.5203, 0.2371], ["O", "8d", 0.111, 0.5039, 0.24], ["O", "8d", 0.1787, 0.024, 0.733]]}}, "measured": ["Measured at an unlisted temperature: a = 32.380 Å, b = 5.664 Å and c = 3.996 Å (Li et al., Dalton Transactions, 2011; COD 7016237). The relaxed volume is 0.7% larger. In the measured cell, the relaxed fractional coordinates put every atom within 0.06 Å of its measured place."], "notes_on_the_results": {"notes": ["Relaxed SmBiW₂O₉: space group Pnma, 52 atoms in the primitive cell, 14.19 Å³ per atom, 7.84 g/cm³", "Neighbours: Sm has 7 O at 2.31 to 2.43 Å [2 more O at 3.06 Å]. Bi has 6 O (2 at 2.21, 2 at 2.29 and 2 at 2.79 Å) [2 more O at 3.22 Å]. W1 has 5 O (4 at 1.76 to 1.80 and 1 at 2.23 Å) [WO₅ trigonal bipyramid]. W2 has 6 O (3 at 1.77 to 1.78 and 3 at 2.08 to 2.24 Å) [WO₆ octahedron, uneven bonds, angles 76 to 103°]. O1 and O5 have 1 W at 1.76 to 1.77 Å and 1 Sm at 2.31 to 2.38 Å. O2 and O3 have 2 W (1 at 1.77 to 1.78 and 1 at 2.23 to 2.24 Å) (169 to 173° apart). O4 has 1 W at 2.08 Å and 3 Bi (1 at 2.21, 1 at 2.29 and 1 at 2.79 Å). O6 has 1 W at 1.80 Å and 2 Sm at 2.40 and 2.43 Å. The shortest Bi–W distance is 3.44 Å, Sm–W 3.57 Å, Bi–Bi 3.66 Å, Sm–Sm 4.00 Å and W–W 4.00 Å.", "DFT ends in this structure both from the starting structure and from a learned potential's guess. Those two relaxations were in r²SCAN, from whose result PBE0 went on.", "Formation energy: −2.329 eV per atom, from rhombohedral Sm (space group R-3m), rhombohedral Bi (space group R-3m), bcc W (space group Im-3m) and O₂ molecules.", "Holding 4f in the core can leave false steps in formation energy against La and Lu, which keep it in the valence. We haven't measured them in PBE0. A frozen 4f shell overstates the lanthanides' contraction. In our r²SCAN tests against measured cells, insulators' volumes were typically 2% too large with Pr or Nd and 1 to 2% too small with Dy to Tm, against 0.5% too large with Y, La or Lu. Sm's empty 4f level may really lie below the conduction band, and narrow the gap.", "Magnetism: no moments. Sm's 4f moment is left out, since its 4f electrons are held in the core.", "r²SCAN had relaxed the crystal to 14.17 Å³ per atom.", "Band gap (PBE0): 5.12 eV, indirect, from a point near k = (0, 0.31, 0) to a point near k = (0, 0, 0.4). The least direct gap is 5.22 eV, at a point near k = (0, 0, 0.44). Spin–orbit coupling, which is left out, may narrow this gap. In our tests on 266 insulators with bismuth, pooled over methods from PBE and r²SCAN to hybrids and G₀W₀, it took 0.45 eV off the gap in the median, and up to 1.7. On this structure r²SCAN's gap is 3.54 eV, from a point near k = (0, 0.32, 0.5) to Γ, and its least direct gap is 3.66 eV. Here k is in the reciprocal axes of the conventional cell."]}, "run_times": {"this_calculation": ["The learned potential PET-OMat, first guess at the structure, which DFT may not use (52 atoms): 18 s on 4 vCPUs (AMD EPYC).", "Our DFT code, r²SCAN single point, 4 runs (52 atoms): from 17 s to 25 s (both of those: 56 k-points) on 16 vCPUs, summing to 84 s.", "Our DFT code, r²SCAN single point (52 atoms, 12 k-points): 17 s on 4 vCPUs (Intel Xeon).", "Our DFT code, r²SCAN relaxation, 2 runs (52 atoms): 25 s (20 k-points, 8 steps) and 30 s (18 k-points, 7 steps) on 16 vCPUs.", "Our DFT code, PBE0 relaxation (52 atoms, 12 k-points, 8 steps): 11 min on 32 vCPUs (AMD EPYC).", "Our DFT code, r²SCAN single point with band energies, 3 runs (52 atoms, 20 k-points): from 48 s (bands at 21 k-points) to 84 s (bands at 42 k-points) on 16 vCPUs (Intel Xeon), summing to 3.2 min.", "Our DFT code, PBE0 single point with band energies (52 atoms, 18 k-points, bands at 5 k-points): 6.2 min on 32 vCPUs (AMD EPYC).", "Together these used 11 vCPU-hours."]}}